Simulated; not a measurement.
{"formula": "NbNiPt14", "space_group": "P4/mmm", "property": "relaxed structure and formation energy", "method": {"name": "r²SCAN", "program": "our DFT code", "known_error": "On magnetic metals in our tests, it missed measured formation enthalpies by 0.08 eV per atom and volumes by 2% on average. Its competing phases and elements may have used any of our builds. Put on one zero, their energies agreed within 0.13 meV per atom in nine of ten, but about one magnetic run in fifty ended in another state."}, "notes": ["A learned potential took the relaxation's first steps, and DFT finished it. No distortion of lower symmetry was looked for, except any that an order of spins or orbitals brings, so the crystal may be unstable against one.", "The values with spin–orbit coupling rest on a further run, with no atom moved and the spins started along c. All the others leave it out. In our tests on six compounds, our DFT code and VASP differed by 0.01 eV per atom on average in the coupling's effect on the formation energy.", "The hull is built from a list of measured and predicted phases of these elements, in the same method. Most of those were relaxed by a learned potential and then loosely by DFT, which in a few left the potential's cell as it was.", "In our tests the cohesive energies of 22 transition metals missed by 0.4 eV per atom on average, and a compound carries its elements' errors in proportion.", "The states at the Fermi level are averaged over about 0.1 eV.", "A label such as Pt1 counts that element's sites, in the structure's order.", "The formation energy is relative to bcc Nb, ferromagnetic fcc Ni and fcc Pt.", "Our list of phases has no other structure of this formula, so none was compared.", "r²SCAN can give a metal moments that are too large, or that the real one lacks, and can choose the wrong order."], "values": {"formation_energy_eV_per_atom": -0.223, "energy_above_hull_meV_per_atom": 37, "cohesive_energy_eV_per_atom": 5.89, "band_gap_eV": 0.0, "states_at_fermi_level_per_eV_per_atom": 1.12, "unenhanced_sommerfeld_coefficient_mJ_per_K2_per_mol_of_atoms": 2.65, "density_g_per_cm3": 19.74, "volume_Å3_per_atom": 15.15, "magnetic_order": "antiferromagnetic", "kind_of_order_is_decided_in_this_method": true, "net_moment_μB_per_formula_unit": 0.0, "formation_energy_with_spin_orbit_eV_per_atom": -0.21, "band_gap_with_spin_orbit_eV": 0.0, "states_at_fermi_level_with_spin_orbit_per_eV_per_atom": 1.08, "dimensions_of_bonding": 3, "is_polar": false, "nearest_neighbours_Å": {"Ni–Pt": 2.73, "Pt–Pt": 2.73, "Nb–Pt": 2.74}, "neighbours": {"Nb": "12 Pt (8 at 2.74 and 4 at 2.77 Å) [cuboctahedron]", "Ni": "12 Pt (8 at 2.73 and 4 at 2.77 Å) [cuboctahedron]", "Pt1, Pt2 and Pt3": "12 Pt at 2.77 to 2.83 Å [cuboctahedron]", "Pt4": "8 Pt at 2.73 Å, 2 Nb at 2.77 Å and 2 Ni at 2.77 Å [cuboctahedron]", "Pt5": "1 Ni at 2.73 Å, 10 Pt at 2.73 to 2.83 Å and 1 Nb at 2.74 Å [cuboctahedron]"}, "shortest_distances_of_other_pairs_Å": {"Nb–Ni": 3.92}, "lowest_mixture_of_other_formulas": [{"formula": "NbPt8", "space_group": "I4/mmm", "share_of_atoms": 0.562, "formation_energy_eV_per_atom": -0.415, "structure_is_by_analogy": true}, {"formula": "NiPt5", "space_group": "Cmmm", "share_of_atoms": 0.375, "formation_energy_eV_per_atom": -0.07, "structure_is_from": "Alexandria"}, {"formula": "Pt", "share_of_atoms": 0.062}], "energy_above_that_mixture_meV_per_atom": 37}, "structure": {"cell": {"a": 5.547, "c": 7.88}, "sites": [["Nb", "1a", 0, 0, 0], ["Ni", "1c", 0.5, 0.5, 0], ["Pt", "1b", 0, 0, 0.5], ["Pt", "1d", 0.5, 0.5, 0.5], ["Pt", "2e", 0, 0.5, 0.5], ["Pt", "2f", 0, 0.5, 0], ["Pt", "8r", 0.2512, 0.2512, 0.2418]], "relaxed_in": "r²SCAN", "before_relaxation": {"source": "a calculated one from the Alexandria database", "space_group": "P4/mmm", "cell": {"a": 5.633, "c": 7.842}, "sites": [["Nb", "1a", 0, 0, 0], ["Ni", "1c", 0.5, 0.5, 0], ["Pt", "1b", 0, 0, 0.5], ["Pt", "1d", 0.5, 0.5, 0.5], ["Pt", "2e", 0, 0.5, 0.5], ["Pt", "2f", 0, 0.5, 0], ["Pt", "8r", 0.2511, 0.2511, 0.2426]]}}, "run_times": {"relaxation_and_ground_state": ["The learned potential PET-OMat, first guess at the structure, which DFT may not use (16 atoms): 12 s on 4 vCPUs (AMD EPYC).", "Our DFT code, r²SCAN single point, 2 runs (16 atoms, spin-polarised): 54 s (150 k-points, light settings) and 56 s (36 k-points) on 4 vCPUs (Intel Xeon).", "Our DFT code, r²SCAN single point, 4 runs (spin-polarised): from 29 s (16 atoms, 200 k-points, light settings) to 2.1 min (16 atoms, 864 k-points) on 16 vCPUs (Intel Xeon), summing to 4.7 min.", "Our DFT code, r²SCAN relaxation, 2 runs (16 atoms, spin-polarised): 2.3 min (150 k-points, 7 steps) and 7.5 min (864 k-points, 5 steps) on 16 vCPUs (Intel Xeon).", "Our DFT code, r²SCAN single point, 2 runs (16 atoms, light settings): 15 s (150 k-points) and 30 s (192 k-points, spin-polarised) on 4 vCPUs (Intel Xeon).", "Our DFT code, r²SCAN single point, 5 runs (32 atoms, spin-polarised): from 24 s (75 k-points, light settings) to 2.2 min (432 k-points) on 16 vCPUs (Intel Xeon), summing to 4.6 min.", "Our DFT code, r²SCAN relaxation (32 atoms, 432 k-points, spin-polarised, 4 steps): 3.8 min on 16 vCPUs (Intel Xeon).", "Our DFT code, r²SCAN single point with band energies (32 atoms, 432 k-points, bands at 69 k-points, spin-polarised): 2.3 min on 16 vCPUs (Intel Xeon).", "Our DFT code, r²SCAN single point with density of states (32 atoms, 36 k-points, 288-point k-mesh for the density of states, spin-polarised): 52 s on 16 vCPUs (Intel Xeon).", "Our DFT code, r²SCAN+SOC single point with density of states (32 atoms, 36 k-points, 288-point k-mesh for the density of states): 5.3 min on 16 vCPUs (Intel Xeon).", "Together these used 8.5 vCPU-hours."]}}